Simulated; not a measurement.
{"formula": "Sr2Ir3PtSn4", "space_group": "P-4m2", "property": "orbital make-up of the electronic states", "method": {"name": "r²SCAN, with Löwdin's projections of the states", "program": "our DFT code", "known_error": "In our tests on 61 crystals, our DFT code and VASP agreed within 0.05 eV on a centre and 1 point on a share nine times in ten, but another choice of orbitals often changes a share by 10 to 60% of itself, and typically moves a centre by 0.1 eV, or by 0.3 for an early metal's d and 0.7 for a metal's p."}, "notes": ["Our DFT code projects the states on free atoms' orbitals, made orthogonal by Löwdin's method, and our own script averages over energy, so counts and shares are approximate.", "A shell's centre is the mean energy of the middle 80% of its filled states, over all its element's atoms, and its marks are the means around their 10% and 90% points. Its count includes its share of the bonds, so a formally empty shell has one too.", "Energies are from the Fermi level, and states are counted down to −12 eV, or −17 for Sn 5s and Sn 5p. A shell may have gaps between its marks, so its centre is a mean and needn't be a level. Weight in a distant band can pull a mark far out, and the centre too.", "Densities of states are of both spins, and are converged to about 5%, except beside narrow peaks and in dips. Those at the Fermi level are averaged over about 0.1 eV, so beside a steep edge they take in its tail.", "The rest of the states lies in shells that aren't named, such as most elements' outer s, or in no orbital, as between the atoms. Most metals' empty p shells aren't projected on, so their neighbours' counts and shares take in part of that weight.", "The empty d shell of Sr is projected on for the shares, and not for the counts.", "The d shell of Sr is wide enough to take in part of the neighbours' states, so its weight at the Fermi level can be too high.", "These states are calculated without spin–orbit coupling, which would split Ir 5d, Pt 5d and Sn 5p."], "caution": "The crystal's structure or ground state is in some doubt; see the notes after the results.", "structure": {"cell": {"a": 4.547, "c": 10.878}, "sites": [["Sr", "2g", 0, 0.5, 0.2465], ["Ir", "1a", 0, 0, 0], ["Ir", "2g", 0, 0.5, 0.6293], ["Pt", "1b", 0.5, 0.5, 0], ["Sn", "1c", 0.5, 0.5, 0.5], ["Sn", "1d", 0, 0, 0.5], ["Sn", "2g", 0, 0.5, 0.8709]], "relaxed_in": "r²SCAN", "starting_structure": "a calculated one from the Alexandria database"}, "values": {"filled_shells": {"Ir 5d": {"electrons_per_atom": 8.3, "centre_eV": -2.49, "lower_mark_eV": -4.4, "upper_mark_eV": -1.1}, "Pt 5d": {"electrons_per_atom": 9.1, "centre_eV": -3.55, "lower_mark_eV": -5.0, "upper_mark_eV": -2.0}, "Sn 5s": {"electrons_per_atom": 1.5, "centre_eV": -7.98, "lower_mark_eV": -9.8, "upper_mark_eV": -2.9}, "Sn 5p": {"electrons_per_atom": 2.8, "centre_eV": -3.5, "lower_mark_eV": -6.2, "upper_mark_eV": -0.7}}, "states_at_the_fermi_level_per_eV_per_atom": 0.67, "mean_states_per_eV_per_atom_in_ranges_from_the_fermi_level": {"−1.5 to 0 eV": 0.48, "−0.3 to 0 eV": 0.58, "0 to 0.3 eV": 0.63, "0 to 1.5 eV": 0.47}, "shares_at_the_fermi_level_percent": {"Ir 5d": 35, "Sn 5p": 30, "Sr 4d": 15, "Pt 5d": 7, "Sn 5s": 3, "the rest": 9}, "states_at_the_fermi_level_per_eV_per_atom_of_its_element": {"Sr 4d": 0.51, "Ir 5d": 0.77, "Pt 5d": 0.48, "Sn 5s": 0.058, "Sn 5p": 0.5}}, "ground_state": {"method": "r²SCAN", "program": "our DFT code", "energy_above_hull_meV_per_atom": 30, "magnetic_order": "antiferromagnetic", "kind_of_order_is_decided_in_this_method": false}, "notes_on_the_results": {"notes": ["Within 1.5 eV of the Fermi level the density of states, per eV and atom and averaged over about 0.1 eV, is highest (0.67) at the Fermi level. Within 1.5 eV of the Fermi level it is lowest (0.33) at +1.35 eV.", "The remaining notes are on the crystal's structure and ground state.", "The magnetic order is undecided, since the lowest states are too close to rank with confidence. DFT often gives a metal weak moments that the real one lacks, so this one's may not be real.", "Spin–orbit coupling takes the ground state's largest spin moment from 0.25 to 0.15 μB."]}, "run_times": {"this_property": ["Our DFT code, r²SCAN single point with density of states, 2 runs (20 atoms, 144 k-points, 600-point k-mesh for the density of states, spin-polarised): 2.8 to 4.2 min each on 16 vCPUs (Intel Xeon).", "Of these, the runs added for the analysis of the shells (methods run: r²SCAN) used 66 vCPU-minutes.", "Of these, the runs added for the analysis of the Fermi level (methods run: r²SCAN) used 45 vCPU-minutes.", "A calculation may also rest on runs that weren't added for it."]}}